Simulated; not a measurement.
{"material": "amorphous SiO₂/largely crystalline HfO₂ with an oxide layer of Ta", "family": "dipole layers between amorphous silica and largely crystalline hafnia", "design": {"dopant": "Ta", "codopant": null, "share": 50}, "added_cations_1e14_per_cm2": {"Ta": 7.26}, "method": "Learned potentials made this structure. NEP89 quenched the two films, and PET-MAD relaxed them, and then, with every mass set to 25 u, melted the middle of the stack at 5000 K, held it at 3200 K for 4.5 ps, cooled it to 1400 K in 9 ps and then to 100 K, and relaxed it. r²SCAN at 500 eV (PAW, Γ point, dipole correction) then relaxed it for up to 12 steps, towards 0.12 eV/Å. Atoms tagged 0 stayed where the potentials put them, and those tagged 2 moved as one body. The undoped stacks' and crystalline oxides' values were calculated beforehand in the DFT code, with the same PAW files. A threshold shift is the vacuum step of a blank, which is the same stack with a layer of HfO₂, less this stack's.", "check_against_measurements": "This method missed its check: for six elements, differences between mean shifts were 0.32 V off, where 0.25 was allowed and predicting no change gives 0.44. That supports a large change's direction, and not its size. The other quantities are unchecked.", "limits": "There is no silicon channel, gate metal or fixed charge, and the layer was put at the interface by hand. The potentials have no explicit long-range electrostatics. PET-MAD's energies favour large dipoles more than r²SCAN's do, so it probably exaggerates differences between layers. The slab's free faces can set its gap. The melt's height is fixed by an assumed volume for each oxide, which the added thickness mostly repeats.", "note": "This is one small glass. Its step scatters from glass to glass by 0.6 to 1.2 V, depending on the layer, so only the mean of many is a prediction. A state's shares are as the DFT code divides it among the atoms, and another division would give other shares.", "zero_of_the_shifts": "The blank only adds HfO₂ to HfO₂, which should shift nothing, yet its vacuum step lies 0.26 ± 0.05 V from that of the stack with no layer, for an unknown cause. So the zero of these shifts is unsure by about that much, and those from the blank were mostly more negative than the measured ones. This layer's mean shift is negative from the blank and positive from the stack with no layer, so the calculation doesn't show which way it moves a threshold.", "threshold_shift_of_all_cells_V": {"mean": -0.119, "standard_error": 0.067, "cells": 127, "mean_from_the_stack_with_no_layer": 0.142}, "r2SCAN": {"vacuum_step_hafnia_less_silica_eV": -1.791, "slab_gap_eV": 4.006, "highest_filled_state_shares": {"Si": 0.0, "O": 0.97, "Hf": 0.01, "Ta": 0.02}, "lowest_empty_state_shares": {"Si": 0.0, "O": 0.33, "Hf": 0.04, "Ta": 0.64}, "threshold_shift_V": 0.94, "largest_force_left_eV_per_angstrom": 0.118, "dopants": {"Ta": {"effective_coordination_number": 4.72, "oxygen_bond_angstrom": 1.926, "share_of_its_oxygens_on_Si": 0.07, "share_of_its_oxygens_on_Hf": 0.46}}, "Si_O_Si_bridges": 47, "oxygens_on_one_Si": 2, "O_O_bonds": 0}, "structure_from_the_learned_potentials": {"cell_angstrom": [10.5, 10.5, 30.0], "elements": "Si O Si O O O O O O Si O O O O Si Si O Si O Si O O O O Si O Si Si O O Si O O Si Si Si O O O Si O Si O O O Si Si Si Si O O O O O O O O O O O Si Si O O Si O O Si O O O O O O O Hf Hf O O Hf O O O Hf O O Hf O Hf O O Hf O Hf O O Hf Hf O O Hf O O Hf O O O O Hf Hf Hf O O O O O Hf O Hf O O O O O O O O Hf Hf O O O Hf Hf Hf O O O O O O Hf Hf O Ta O O Ta O Ta O Ta O O O Ta O O O O O O O Ta Ta O O O O O O Ta", "tags": "0001010000110101000111100111100111110110010100100001100100011101111000111121211111212121212121111122121121212222111221222221121112212212122212221111111111111111111111111111", "positions_angstrom": [[9.522, 5.212, 6.512], [1.116, 10.161, 7.722], [8.882, 2.516, 6.505], [1.478, 10.062, 11.753], [2.77, 6.05, 5.679], [8.224, 3.085, 12.443], [8.828, 3.955, 5.728], [6.67, 3.954, 9.078], [2.35, 8.626, 5.797], [1.227, 9.735, 6.132], [0.112, 7.809, 12.385], [9.755, 5.301, 12.546], [7.623, 1.512, 6.238], [4.386, 8.328, 10.09], [9.323, 7.994, 6.451], [3.394, 4.429, 9.248], [2.025, 3.406, 5.417], [4.542, 7.228, 8.962], [2.175, 1.933, 7.467], [2.772, 0.407, 11.211], [8.355, 0.954, 10.826], [0.788, 1.833, 9.632], [2.594, 1.962, 11.591], [5.944, 7.46, 8.143], [6.15, 8.318, 6.763], [4.082, 10.183, 11.83], [9.531, 6.709, 11.81], [10.347, 7.989, 9.466], [2.835, 0.314, 9.578], [8.635, 5.38, 7.879], [1.447, 2.0, 6.01], [7.131, 9.163, 10.539], [6.143, 2.175, 11.043], [7.065, 8.301, 11.934], [9.421, 3.91, 11.786], [1.447, 2.803, 10.792], [1.71, 0.561, 5.289], [4.27, 3.113, 9.523], [5.534, 7.948, 12.339], [3.375, 7.465, 6.247], [9.518, 6.581, 5.669], [7.442, 1.749, 11.945], [7.717, 8.217, 6.344], [4.268, 5.756, 9.608], [3.365, 7.484, 7.873], [2.111, 4.739, 6.393], [1.417, 8.446, 11.637], [8.258, 4.146, 8.854], [6.875, 0.624, 7.404], [3.033, 4.495, 7.688], [9.944, 7.774, 7.957], [9.132, 9.79, 15.23], [0.299, 3.093, 11.857], [5.924, 9.937, 6.856], [8.842, 2.826, 8.103], [9.666, 9.363, 9.991], [4.935, 7.755, 5.792], [0.576, 4.932, 6.891], [10.242, 9.147, 5.763], [1.368, 8.091, 10.032], [8.27, 10.148, 9.875], [5.799, 2.66, 9.536], [5.98, 1.523, 8.396], [9.796, 6.676, 10.217], [4.22, 8.568, 11.667], [9.009, 4.207, 10.259], [7.936, 6.956, 11.877], [1.67, 0.915, 8.62], [10.326, 1.927, 6.133], [8.086, 10.448, 8.249], [2.067, 4.179, 10.165], [2.841, 7.876, 12.22], [6.426, 1.289, 18.928], [7.712, 9.057, 13.166], [1.438, 4.686, 24.706], [1.497, 10.329, 19.252], [8.443, 6.131, 23.176], [5.21, 10.146, 14.514], [3.329, 1.733, 15.809], [10.126, 7.928, 20.632], [1.395, 3.461, 16.839], [1.415, 1.176, 21.049], [6.686, 2.296, 22.7], [10.305, 2.615, 20.513], [1.431, 2.243, 24.643], [5.215, 6.273, 17.306], [3.187, 3.539, 24.282], [3.231, 6.297, 19.306], [6.688, 3.546, 24.287], [0.482, 1.634, 18.797], [4.941, 9.937, 24.703], [3.219, 2.52, 20.563], [10.185, 7.538, 22.685], [3.181, 7.798, 20.624], [10.04, 9.516, 19.159], [1.404, 8.94, 20.799], [8.266, 10.382, 19.301], [4.785, 10.396, 19.239], [6.691, 10.265, 22.889], [8.444, 9.943, 24.701], [6.707, 2.604, 20.558], [3.191, 5.01, 22.891], [5.337, 3.245, 16.693], [6.655, 7.822, 20.703], [10.188, 10.265, 22.879], [8.687, 1.473, 18.078], [3.186, 2.288, 22.695], [1.402, 6.428, 21.018], [4.941, 0.88, 23.181], [10.191, 8.792, 24.269], [1.439, 0.877, 23.168], [10.18, 2.292, 22.689], [3.192, 1.176, 19.1], [4.932, 3.702, 20.603], [8.454, 6.407, 21.044], [8.439, 2.25, 24.652], [4.941, 6.128, 23.179], [8.494, 3.694, 20.735], [3.192, 8.791, 24.273], [6.701, 7.544, 22.694], [3.195, 7.537, 22.69], [3.193, 10.261, 22.882], [4.935, 4.689, 24.711], [0.89, 7.798, 15.173], [4.999, 8.965, 20.738], [1.44, 7.495, 24.638], [4.954, 1.177, 21.029], [1.365, 5.372, 19.216], [8.497, 5.27, 19.283], [8.451, 7.5, 24.651], [6.69, 5.016, 22.897], [8.312, 8.973, 20.875], [8.439, 0.884, 23.174], [1.44, 6.123, 23.172], [4.95, 5.258, 19.207], [4.934, 2.246, 24.656], [8.433, 1.159, 20.89], [4.946, 7.496, 24.649], [8.44, 4.694, 24.708], [10.19, 5.01, 22.887], [4.969, 6.402, 21.062], [6.696, 8.793, 24.279], [10.186, 3.54, 24.278], [1.442, 9.937, 24.693], [3.35, 3.454, 16.545], [10.168, 6.545, 19.175], [1.637, 6.356, 17.412], [6.715, 7.377, 17.323], [0.107, 1.243, 15.921], [0.542, 9.774, 15.577], [10.142, 4.025, 18.827], [2.346, 6.829, 15.839], [8.569, 3.385, 16.557], [4.707, 10.323, 17.239], [1.322, 9.783, 17.233], [7.297, 10.086, 14.696], [6.79, 8.959, 18.707], [6.822, 8.5, 15.832], [2.057, 10.204, 14.594], [7.162, 0.989, 13.314], [3.51, 8.258, 15.893], [7.018, 1.04, 16.025], [8.171, 6.282, 17.326], [7.028, 2.458, 17.2], [3.801, 10.276, 15.627], [6.849, 3.887, 18.823], [3.405, 3.917, 18.454], [3.125, 5.04, 15.447], [1.546, 3.742, 20.557], [6.689, 6.431, 19.276], [3.168, 9.124, 19.074], [10.248, 2.514, 17.175]]}, "structure_after_r2SCAN": {"cell_angstrom": [10.5, 10.5, 30.0], "elements": "Si O Si O O O O O O Si O O O O Si Si O Si O Si O O O O Si O Si Si O O Si O O Si Si Si O O O Si O Si O O O Si Si Si Si O O O O O O O O O O O Si Si O O Si O O Si O O O O O O O Hf Hf O O Hf O O O Hf O O Hf O Hf O O Hf O Hf O O Hf Hf O O Hf O O Hf O O O O Hf Hf Hf O O O O O Hf O Hf O O O O O O O O Hf Hf O O O Hf Hf Hf O O O O O O Hf Hf O Ta O O Ta O Ta O Ta O O O Ta O O O O O O O Ta Ta O O O O O O Ta", "tags": "0001010000110101000111100111100111110110010100100001100100011101111000111121211111212121212121111122121121212222111221222221121112212212122212221111111111111111111111111111", "positions_angstrom": [[9.522, 5.212, 6.512], [1.116, 10.161, 7.722], [8.882, 2.516, 6.505], [1.528, 10.058, 11.75], [2.77, 6.05, 5.679], [8.15, 3.358, 12.265], [8.828, 3.955, 5.728], [6.67, 3.954, 9.078], [2.35, 8.626, 5.797], [1.227, 9.735, 6.132], [0.209, 7.864, 12.486], [9.803, 5.41, 12.483], [7.623, 1.512, 6.238], [4.446, 8.343, 10.087], [9.323, 7.994, 6.451], [3.369, 4.446, 9.249], [2.025, 3.406, 5.417], [4.542, 7.228, 8.962], [2.175, 1.933, 7.467], [2.798, 0.431, 11.206], [8.344, 1.125, 10.801], [0.789, 1.836, 9.634], [2.58, 1.979, 11.594], [5.944, 7.46, 8.143], [6.15, 8.318, 6.763], [4.12, 10.222, 11.818], [9.506, 6.895, 11.962], [10.258, 8.087, 9.485], [2.846, 0.327, 9.575], [8.635, 5.38, 7.879], [1.447, 2.0, 6.01], [7.292, 9.28, 10.769], [6.063, 2.22, 11.017], [7.077, 8.549, 12.236], [9.469, 4.048, 11.703], [1.432, 2.814, 10.792], [1.71, 0.561, 5.289], [4.235, 3.119, 9.477], [5.55, 8.025, 12.397], [3.375, 7.465, 6.247], [9.518, 6.581, 5.669], [7.418, 1.974, 11.87], [7.717, 8.217, 6.344], [4.25, 5.766, 9.62], [3.365, 7.484, 7.873], [2.111, 4.739, 6.393], [1.46, 8.444, 11.638], [8.258, 4.146, 8.854], [6.875, 0.624, 7.404], [3.033, 4.495, 7.688], [9.944, 7.774, 7.957], [9.028, 10.592, 15.347], [0.276, 3.129, 11.852], [5.924, 9.937, 6.856], [8.842, 2.826, 8.103], [9.76, 9.568, 9.928], [4.935, 7.755, 5.792], [0.576, 4.932, 6.891], [10.242, 9.147, 5.763], [1.283, 8.013, 10.064], [8.31, 10.262, 9.912], [5.759, 2.678, 9.499], [5.98, 1.523, 8.396], [9.454, 6.986, 10.348], [4.265, 8.603, 11.657], [9.153, 4.33, 10.158], [8.033, 7.273, 12.439], [1.67, 0.915, 8.62], [10.326, 1.927, 6.133], [8.086, 10.448, 8.249], [2.046, 4.196, 10.169], [2.894, 7.89, 12.189], [6.286, 2.136, 19.158], [7.359, 9.448, 13.516], [1.294, 5.631, 24.954], [1.346, 11.221, 19.493], [8.299, 7.076, 23.424], [5.084, 11.033, 14.741], [3.174, 2.621, 16.001], [9.982, 8.832, 20.876], [1.271, 4.303, 17.119], [1.27, 2.098, 21.296], [6.542, 3.24, 22.948], [10.167, 3.519, 20.752], [1.287, 3.188, 24.892], [5.035, 7.124, 17.574], [3.043, 4.483, 24.53], [3.077, 7.158, 19.601], [6.544, 4.49, 24.535], [0.327, 2.518, 19.048], [4.797, 10.882, 24.951], [3.077, 3.435, 20.801], [10.041, 8.483, 22.933], [3.04, 8.702, 20.869], [9.894, 10.4, 19.395], [1.258, 9.854, 21.046], [8.122, 11.258, 19.56], [4.621, 11.304, 19.475], [6.547, 11.21, 23.138], [8.3, 10.888, 24.949], [6.571, 3.498, 20.779], [3.047, 5.954, 23.139], [5.201, 4.035, 16.951], [6.512, 8.718, 20.944], [10.043, 11.209, 23.127], [8.546, 2.353, 18.33], [3.042, 3.233, 22.943], [1.234, 7.353, 21.264], [4.797, 1.825, 23.429], [10.047, 9.737, 24.517], [1.295, 1.822, 23.416], [10.036, 3.237, 22.937], [3.032, 2.07, 19.35], [4.797, 4.608, 20.878], [8.309, 7.329, 21.286], [8.295, 3.195, 24.9], [4.797, 7.073, 23.427], [8.354, 4.603, 20.992], [3.048, 9.736, 24.521], [6.557, 8.488, 22.942], [3.05, 8.482, 22.938], [3.049, 11.206, 23.13], [4.791, 5.634, 24.959], [0.797, 8.666, 15.4], [4.865, 9.878, 20.962], [1.296, 8.44, 24.886], [4.807, 2.092, 21.262], [1.2, 6.284, 19.454], [8.342, 6.146, 19.53], [8.306, 8.444, 24.899], [6.546, 5.961, 23.145], [8.163, 9.892, 21.136], [8.295, 1.829, 23.422], [1.296, 7.068, 23.42], [4.795, 6.125, 19.467], [4.79, 3.191, 24.904], [8.288, 2.068, 21.13], [4.802, 8.441, 24.897], [8.296, 5.638, 24.956], [10.046, 5.955, 23.135], [4.826, 7.331, 21.319], [6.552, 9.738, 24.527], [10.042, 4.484, 24.526], [1.298, 10.882, 24.941], [3.222, 4.324, 16.78], [10.013, 7.444, 19.414], [1.539, 7.264, 17.663], [6.556, 8.204, 17.601], [-0.06, 2.092, 16.175], [0.424, 10.64, 15.792], [9.987, 4.914, 19.061], [2.251, 7.707, 16.077], [8.421, 4.22, 16.758], [4.546, 11.229, 17.469], [1.196, 10.668, 17.458], [7.17, 10.771, 14.868], [6.68, 9.804, 18.948], [6.659, 9.314, 16.116], [1.917, 11.085, 14.801], [7.159, 1.415, 13.338], [3.399, 9.152, 16.093], [6.942, 1.839, 16.18], [8.009, 7.11, 17.585], [6.902, 3.234, 17.381], [3.67, 11.167, 15.842], [6.71, 4.743, 19.067], [3.299, 4.771, 18.705], [2.997, 5.896, 15.693], [1.405, 4.656, 20.783], [6.531, 7.291, 19.543], [3.016, 10.012, 19.314], [10.098, 3.389, 17.41]]}, "run_times": ["melt and quench of 2 cells with the learned potential PET-MAD, 64 runs (172 atoms): 2,169 to 5,211 s each on 4 vCPUs (AMD EPYC, Intel Xeon).", "r²SCAN relaxation, 128 runs (172 atoms): 123 to 933 s each on 16 vCPUs (AMD EPYC, Intel Xeon).", "HSE06 single point, 4 runs (172 atoms): 501 to 856 s each on 16 vCPUs (AMD EPYC, Intel Xeon)."]}